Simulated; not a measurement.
{"formula": "Pd2HfIn", "space_group": "Fm-3m", "property": "relaxed structure and ground state", "method": {"name": "r²SCAN+rVV10", "program": "dft", "spin_orbit_shift_from": {"band gap": "r²SCAN+rVV10+SOC", "formation energy": "r²SCAN+rVV10+SOC"}, "in_general": "The crystal is relaxed with density functional theory in a plane-wave PAW code, using r²SCAN+rVV10, with spin. That is r²SCAN, a meta-GGA functional, with the nonlocal rVV10 term for dispersion forces. DFT starts from a learned potential's guess (PET-MAD or PET-OMat) where that lies near the starting structure, and from the starting structure too where the guess goes far. A few collinear magnetic orders are tried wherever a moment survives, and the relaxation keeps the starting symmetry unless such an order lowers it. All this is at 0 K, for perfectly ordered crystals, without zero-point energy, spin–orbit coupling or a Hubbard U.", "caveats": ["In tests, the formation energies of hafnium's oxides and nitrides differed by up to 0.07 eV per atom between programs that used the same functional."]}, "structure": {"cell": {"a": 6.519}, "sites": [["Pd", "8c", 0.25, 0.25, 0.25], ["Hf", "4a", 0, 0, 0], ["In", "4b", 0.5, 0.5, 0.5]], "relaxed_in": "r²SCAN+rVV10", "starting_structure": "a calculated one from the Materials Cloud three-dimensional crystals database, as copied in the data set Massive Atomic Diversity", "before_relaxation": {"space_group": "Fm-3m", "cell": {"a": 6.502}, "sites": [["Pd", "8c", 0.25, 0.25, 0.25], ["Hf", "4a", 0, 0, 0], ["In", "4b", 0.5, 0.5, 0.5]]}}, "values": {"volume_Å3_per_atom": 17.32, "density_g_per_cm3": 12.13, "formation_energy_eV_per_atom": -0.747, "cohesive_energy_eV_per_atom": 5.3, "band_gap_eV": 0.0, "formation_energy_with_spin_orbit_eV_per_atom": -0.746, "band_gap_with_spin_orbit_eV": 0.0, "magnetic_order": "none"}, "notes_on_the_results": {"notes": ["Relaxed Pd₂HfIn: space group Fm-3m, 4 atoms in the primitive cell, 17.32 Å³ per atom, 12.13 g/cm³", "Neighbours: Pd has 4 Hf at 2.82 Å, 4 In at 2.82 Å and 6 Pd at 3.26 Å. Hf has 8 Pd at 2.82 Å and 6 In at 3.26 Å. In has 8 Pd at 2.82 Å and 6 Hf at 3.26 Å.", "Formation energy: −0.747 eV per atom, from fcc Pd (space group Fm-3m, ferromagnetic in r²SCAN+rVV10, unlike the real metal; the moments lower it by about 10 meV per atom), hcp Hf (space group P6_3/mmc) and fcc In (space group Fm-3m).", "Magnetism: no moments. No lower state came from starting with parallel or opposed spins.", "Band gap (r²SCAN+rVV10): none, so it is a metal. The density of states at the Fermi level, averaged over about 0.1 eV, is 0.54 per eV per atom.", "In r²SCAN+rVV10 it is a metal with spin–orbit coupling and without it. The coupling lowers the density of states at the Fermi level by 0.01 per eV per atom, to 0.53.", "In r²SCAN+rVV10 the coupling raises the formation energy by 0.001 eV per atom, to −0.746."]}, "run_times": {"this_calculation": ["r²SCAN+rVV10 single point, 7 runs: from 3 s (4 atoms, 8×8×8 k-mesh, light settings) to 10 s (8 atoms, 256 k-points, spin-polarised, light settings) on 4 vCPUs (AMD EPYC), summing to 42 s.", "r²SCAN+rVV10 relaxation (4 atoms, 8×8×8 k-mesh, 5 steps): 5 s on 4 vCPUs (AMD EPYC).", "r²SCAN+rVV10 relaxation (4 atoms, 15×15×15 k-mesh, 3 steps): 6 s on 16 vCPUs (AMD EPYC).", "r²SCAN+rVV10 single point with band energies (4 atoms, 9×9×9 k-mesh, bands at 108 k-points): 7 s on 4 vCPUs (AMD EPYC).", "r²SCAN+rVV10 single point with density of states (4 atoms, 2,000 k-points): 6 s on 4 vCPUs (AMD EPYC).", "r²SCAN+rVV10+SOC single point with density of states (4 atoms, 2,000 k-points): 8 s on 16 vCPUs (AMD EPYC).", "Together these used 7.7 vCPU-minutes."]}}